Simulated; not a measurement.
{"formula": "RbSrNbS4", "space_group": "P2_1/m", "property": "band gap", "method": {"name": "HSE06, without phonons or spin–orbit coupling, but for the values that name the coupling", "program": "dft", "known_error": "In our tests on 150 semiconductors to which it gave 1 to 4 eV, HSE06 missed the measured gap by 0.3 eV on average, and was up to about 1 eV too narrow in ionic ones."}, "notes": ["HSE06's band edges were sought on its k-mesh, at points where the ground state's bands lie at or near their edges, and where its own levels pointed to a narrower gap. So a place that symmetry doesn't fix is usually taken from those bands, and is only rough.", "Coordinates of k are in the reciprocal axes of the conventional cell."], "structure": {"cell": {"a": 6.971, "b": 6.867, "c": 8.994, "beta": 107.92}, "sites": [["Rb", "2e", 0.2214, 0.25, 0.4338], ["Sr", "2e", 0.2694, 0.25, 0.9483], ["Nb", "2e", 0.7127, 0.25, 0.8142], ["S", "2e", 0.9052, 0.25, 0.0684], ["S", "2e", 0.9108, 0.25, 0.6552], ["S", "4f", 0.502, 0.008, 0.2283]], "relaxed_in": "r²SCAN+rVV10", "starting_structure": "a calculated one from the Alexandria database"}, "values": {"band_gap_eV": 3.06, "gap_type": "indirect, but nearly direct", "valence_top_at": "near k = (0.33, 0, 0.25)", "conduction_bottom_at": "Γ", "least_direct_gap_eV": 3.07, "least_direct_gap_at": "Γ", "band_gap_with_spin_orbit_eV": 3.06}, "ground_state": {"method": "r²SCAN+rVV10", "program": "dft", "energy_above_hull_meV_per_atom": 0, "band_gap_eV": 2.44, "magnetic_order": "none"}, "notes_on_the_results": {"notes": ["Spin–orbit coupling doesn't change the gap in r²SCAN on this structure, and so is taken not to change HSE06's."]}, "run_times": {"this_property": ["HSE06 single point with band energies (14 atoms, 24 k-points, bands at 6 k-points): 20 s on 16 vCPUs (AMD EPYC).", "r²SCAN single point, 2 runs (14 atoms): 12 s (24 k-points) and 25 s (96 k-points) on 4 vCPUs (AMD EPYC).", "r²SCAN single point with band energies (14 atoms, 24 k-points, bands at 76 k-points): 9 s on 16 vCPUs (AMD EPYC).", "r²SCAN single point with band energies (14 atoms, 24 k-points, bands at 27 k-points): 22 s on 4 vCPUs (Intel Xeon).", "r²SCAN+SOC single point with band energies (14 atoms, 24 k-points, with a search for the band edges over many further k-points): 15 s on 16 vCPUs (AMD EPYC).", "Together these used 16 vCPU-minutes.", "Of these, the runs added for a study of the band edges with spin–orbit coupling (methods run: r²SCAN, r²SCAN+SOC) used 10 vCPU-minutes.", "A calculation may also rest on runs that weren't added for it."]}}